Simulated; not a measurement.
{"material": "amorphous Si₇₃C₂₇ at 2.223 g/cm³", "nominal_atomic_percent": {"C": 27.0, "Si": 73.0}, "how_its_cells_were_made": "Learned potentials (NEPs) cooled 6 melts of about 100 atoms (starting temperature 3100 to 3400 K) at 6.7 to 430 K/ps, at the stated density. Of several coolings of each, the amorphous one of lowest energy was annealed by the learned potential PET-MAD. The amorphous ones were 6 from the NEP fitted to PBEsol. VASP, in r²SCAN+rVV10 without spin, then relaxed each glass's atoms at 0 K. Springs hindered gas molecules from forming while it was hot. The density is an input. So fast a quench leaves far more dangling bonds than a real film has, and the composition may really crystallise or unmix.", "cell": "Number 3 of 6. One cell's values scatter about the glass's.", "atoms_in_the_cell": {"C": 27, "Si": 73}, "structure": {"method": "A learned potential's quench, last relaxed in r²SCAN+rVV10 by our DFT code.", "cubic_cell_side_angstrom": 12.105, "positions_angstrom": {"C": [[11.46, 3.57, 0.35], [2.17, 5.86, 6.82], [5.29, 3.43, 4.41], [4.42, 6.67, 11.51], [3.72, 3.8, 0.66], [10.04, 6.94, 8.74], [5.99, 0.56, 4.31], [11.22, 0.4, 0.99], [3.46, 11.44, 9.8], [1.16, 11.26, 6.05], [4.98, 10.09, 0.09], [3.36, 1.45, 5.83], [3.37, 1.83, 2.73], [9.55, 2.78, 10.33], [9.4, 5.65, 11.51], [10.23, 11.37, 6.03], [6.57, 4.91, 12.0], [2.2, 0.08, 0.31], [5.47, 5.58, 2.55], [5.24, 0.67, 0.6], [4.85, 5.21, 9.01], [7.27, 6.84, 9.73], [11.38, 10.14, 3.52], [11.14, 1.07, 4.21], [10.29, 1.62, 10.49], [0.95, 8.14, 5.28], [3.3, 10.84, 2.57]], "Si": [[2.68, 3.68, 11.18], [11.78, 11.51, 4.87], [0.26, 9.55, 1.98], [5.54, 9.57, 8.76], [9.49, 10.48, 3.0], [1.69, 6.76, 8.51], [1.68, 12.07, 9.48], [10.11, 12.02, 9.7], [8.58, 3.47, 8.84], [10.18, 8.38, 10.19], [2.61, 9.07, 2.11], [4.17, 4.9, 3.85], [2.73, 8.21, 4.48], [1.67, 2.31, 6.19], [0.26, 3.53, 2.07], [10.42, 9.56, 6.45], [3.4, 5.98, 10.03], [7.11, 1.08, 0.22], [8.23, 11.55, 11.08], [0.3, 4.54, 11.07], [3.4, 9.51, 9.79], [4.91, 5.31, 0.73], [1.37, 9.08, 8.83], [9.67, 3.86, 11.91], [7.37, 1.45, 5.01], [0.45, 11.2, 0.33], [11.56, 6.13, 8.02], [6.46, 9.96, 10.98], [3.94, 11.72, 11.62], [8.84, 5.75, 9.62], [11.34, 7.49, 1.58], [4.57, 1.85, 7.33], [2.0, 4.12, 7.59], [6.84, 7.64, 8.09], [11.32, 8.52, 4.52], [5.94, 5.82, 10.46], [3.86, 10.31, 4.35], [2.69, 3.61, 2.32], [10.4, 2.75, 7.4], [11.52, 2.7, 5.22], [2.32, 0.35, 2.2], [11.91, 10.45, 10.22], [11.69, 4.81, 4.04], [10.54, 0.41, 7.5], [9.13, 8.3, 7.87], [3.67, 6.29, 5.73], [11.06, 6.58, 11.56], [4.65, 2.27, 1.41], [7.85, 8.09, 11.05], [3.85, 8.53, 11.98], [9.4, 0.19, 4.6], [6.09, 10.84, 3.78], [7.72, 8.99, 3.76], [4.43, 1.73, 4.29], [3.83, 3.58, 8.97], [5.53, 5.7, 7.26], [5.05, 11.1, 1.69], [0.73, 9.5, 6.65], [6.18, 3.7, 2.71], [9.38, 11.82, 1.06], [6.14, 3.37, 6.14], [7.51, 3.38, 0.69], [6.95, 6.91, 2.51], [4.39, 11.6, 8.12], [11.52, 1.77, 11.86], [1.61, 1.47, 11.21], [10.25, 6.68, 3.41], [12.06, 1.17, 2.55], [7.89, 6.25, 0.41], [0.78, 0.48, 7.41], [0.6, 6.34, 5.88], [3.03, 11.66, 6.04], [12.01, 3.96, 8.7]]}}, "density": {"method": "It's an input.", "g_per_cm3": 2.22}, "pressure": {"method": "The static pressure at that density, in r²SCAN+rVV10 by our DFT code.", "known_error": "It was within 1.5 GPa of VASP's in 19 films. It depends on the quench, and isn't a prediction of a deposited film's stress.", "gpa": -5.4}, "thermal_conductivity": {"method": "Calculated by the harmonic theory of Allen and Feldman, in r²SCAN+rVV10 without spin, by our plane-wave PAW DFT code. That relaxed the cell's atoms again at its volume, to 0.003 eV/Å, and found its force constants by perturbation theory, at 500 eV and the k-point (¼, ¼, ¼). They were interpolated to 4×4×4 wavevectors. The long-ranged forces of the Born charges are left out in this cell, where the filled and empty levels at that k-point, which may be a defect's, lie within 0.5 eV, and the levels there are smeared by 0.05 eV. A mode's diffusivity sums its couplings to the others by the heat flux, and we gave that sum's delta function a Gaussian's standard deviation of 1.2 meV, which is four spacings of the lower half of the modes. The modes have Bose–Einstein statistics, and the structure is frozen at every temperature. Anharmonicity, the long free paths of sound waves, any electrons' heat and a film's interfaces are left out.", "known_error": "It failed its check, and can read far too low. For 17 films of silicon nitride, silicon and carbon at room temperature, it gave a median 0.7 of the measured value, and 0.4 to 1.0 for eight in ten. It told them apart no better than one constant does. Hydrogenated silicon came out at a third of the measured value, and a bulk diamond-like carbon at under a tenth. Three carbon films read 0.8 to 1.5 at room temperature, and 0.4 to 0.9 at 100 K.", "cautions": ["Some of these results are doubtful; see the notes after them."], "at_300_k_w_per_m_k": 0.703, "along_x_y_and_z_at_300_k_w_per_m_k": [0.676, 0.734, 0.7], "by_temperature_w_per_m_k": {"100 K": 0.379, "150 K": 0.527, "200 K": 0.616, "250 K": 0.669, "300 K": 0.703, "400 K": 0.742, "500 K": 0.761, "600 K": 0.772}, "notes_on_the_results": {"cautions": ["In this cell, halving or doubling the Gaussian changes the value at 100 K by 14%."]}}, "notes_on_the_results": {"remarks": ["The cells that count have small voids, as 3% of their volume lies over 2.5 Å from any atom."]}, "run_times": ["r²SCAN+rVV10 relaxation, perturbation theory and Allen–Feldman sums in our DFT code (100 atoms): 704 s on 16 vCPUs (AMD EPYC)."]}